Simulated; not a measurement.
{"formula": "KYCu2P2", "space_group": "P-3m1", "property": "relaxed structure and formation energy", "method": {"name": "r²SCAN", "program": "our DFT code", "known_error": "On compounds other than oxides and halides in our tests, it missed measured formation enthalpies by 0.06 eV per atom and volumes by 1.6% on average. Its competing phases and elements may have used any of our builds. Put on one zero, their energies agreed within 0.13 meV per atom in nine of ten, but about one magnetic run in fifty ended in another state."}, "notes": ["A learned potential took the relaxation's first steps, and DFT finished it. No distortion of lower symmetry was looked for, except any that an order of spins or orbitals brings, so the crystal may be unstable against one.", "The hull is built from a list of measured and predicted phases of these elements, in the same method. Most of those were relaxed by a learned potential and then loosely by DFT, which in a few left the potential's cell as it was.", "In our tests the cohesive energies of 22 transition metals missed by 0.4 eV per atom on average, and a compound carries its elements' errors in proportion.", "The states at the Fermi level are averaged over about 0.1 eV.", "Our list of phases has no other structure of this formula, so none was compared."], "structure": {"cell": {"a": 3.998, "c": 8.698}, "sites": [["K", "1a", 0, 0, 0], ["Y", "1b", 0, 0, 0.5], ["Cu", "2d", "1/3", "2/3", 0.2835], ["P", "2d", "1/3", "2/3", 0.7073]], "relaxed_in": "r²SCAN", "before_relaxation": {"source": "a calculated one from the Alexandria database", "space_group": "P-3m1", "cell": {"a": 4.023, "c": 8.779}, "sites": [["K", "1a", 0, 0, 0], ["Y", "1b", 0, 0, 0.5], ["Cu", "2d", "1/3", "2/3", 0.2859], ["P", "2d", "1/3", "2/3", 0.7054]]}}, "values": {"formation_energy_eV_per_atom": -0.865, "energy_above_hull_meV_per_atom": 0, "cohesive_energy_eV_per_atom": 4.12, "band_gap_eV": 0.0, "states_at_fermi_level_per_eV_per_atom": 0.17, "unenhanced_sommerfeld_coefficient_mJ_per_K2_per_mol_of_atoms": 0.4, "density_g_per_cm3": 4.37, "volume_Å3_per_atom": 20.06, "magnetic_order": "none", "dimensions_of_bonding": 3, "is_polar": false, "nearest_neighbours_Å": {"Cu–P": 2.31, "Y–P": 2.93, "K–Cu": 3.38}, "neighbours": {"K": "6 Cu at 3.38 Å, 6 P at 3.44 Å and 6 K at 4.00 Å", "Y": "6 P at 2.93 Å and 6 Cu at 2.98 Å [YP₆ octahedron, angles 86 to 94°]", "Cu": "3 P at 2.31 Å, 3 Y at 2.98 Å and 3 K at 3.38 Å [CuP₃ trigonal plane]", "P": "3 Cu at 2.31 Å, 3 Y at 2.93 Å and 3 K at 3.44 Å"}, "shortest_distances_of_other_pairs_Å": {"Y–Y": 4.0, "Cu–Cu": 4.0}, "lowest_mixture_of_other_formulas": [{"formula": "YP", "space_group": "Fm-3m", "share_of_atoms": 0.333, "formation_energy_eV_per_atom": -1.872, "structure_is_from": "the Materials Project"}, {"formula": "K3Cu3P2", "space_group": "R-3m", "share_of_atoms": 0.333, "formation_energy_eV_per_atom": -0.417, "structure_is_from": "the Materials Project"}, {"formula": "KCu4P2", "space_group": "R-3m", "share_of_atoms": 0.292, "formation_energy_eV_per_atom": -0.262, "structure_is_by_analogy": true}, {"formula": "Cu", "share_of_atoms": 0.042}], "energy_above_that_mixture_meV_per_atom": -25}, "repeats": [{"of": "relaxation and ground state", "report": ["VASP relaxed KYCu₂P₂ again in r²SCAN, from our DFT code's structure but with its own starting spins, with VASP's own PAW files and energies of the elements. Our DFT code's values are in brackets.", "It has space group P-3m1, with a = 3.996 Å (3.998 Å), c = 8.693 Å (8.698 Å), and no atom shifted by more than 0.003 Å within the cell.", "Formation energy: −0.867 eV per atom (−0.865).", "Volume: 20.04 Å³ per atom (20.06).", "Gap: 0.00 eV (0.00)."], "run_times": {"this_calculation": ["The learned potential PET-OMat, finite-difference Hessian to precondition DFT's relaxation (6 atoms): 7 s on 4 vCPUs (AMD EPYC)."]}}], "notes_on_the_results": {"notes": ["Through its 6 P, Y shares edges with 6 Y and 6 Cu, and corners with 6 Cu. Through its 3 P, Cu shares edges with 3 Y, and corners with 3 Y and 6 Cu (Cu–P–Cu 120°). That count leaves out K.", "The formation energy is relative to bcc K, hcp Y (ferromagnetic in r²SCAN, unlike the real metal; the moments lower that metal by about 40 meV per Y atom), fcc Cu and black P (measured enthalpies usually start from red P or else from white P, which lies higher).", "The relaxed crystal is itself among the listed phases, one from Alexandria.", "No lower state came from starting with parallel spins.", "It has no gap, as the valence and conduction bands overlap, by at least 0.47 eV."]}, "run_times": {"relaxation_and_ground_state": ["The learned potential PET-MAD, first guess at the structure, which DFT may not use (6 atoms): 11 s on 4 vCPUs (AMD EPYC).", "Our DFT code, r²SCAN single point, 5 runs (6 atoms): from 6 s (72 k-points, spin-polarised) to 12 s (882 k-points) on 4 vCPUs (Intel Xeon), summing to 44 s.", "Our DFT code, r²SCAN relaxation (6 atoms, 405 k-points, 5 steps): 15 s on 4 vCPUs (Intel Xeon).", "Our DFT code, r²SCAN single point with band energies, 2 runs (6 atoms, 450 k-points): 10 s (bands at 19 k-points) and 19 s (bands at 202 k-points) on 4 vCPUs (Intel Xeon).", "Our DFT code, r²SCAN single point with band energies (6 atoms, 450 k-points, bands at 639 k-points): 10 s on 16 vCPUs (Intel Xeon).", "Together these used 9.3 vCPU-minutes."]}}